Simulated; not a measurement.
{"film": "amorphous In–Ga–Zn oxide (In:Ga:Zn = 4:1:1)", "defect": "an oxygen vacancy", "method": "Plane-wave PAW DFT in VASP 6.6.1, with the potentials In_d, Ga_d_GW, Zn, O and H, at 450 eV, in a periodic amorphous cell of about 72 metal atoms, made self-consistent at the one k-point (¼, ¼, ¼). Each run begins with a rough one in PBEsol, which in a charged cell gives a BRMIX warning, as it starts from neutral atoms. Every run is a single point at a structure that r²SCAN relaxed in our DFT code, in a cell that a learned potential had quenched. A defect's structure is a minimum from a search about one site. It needn't be the lowest there, nor its charge the stable one. The cell has one defect for about 100 O, and a uniform background cancels any charge. Its O are matched to the perfect film's by the least movement, which also names any vacant site, and a distance from the defect is from the nearest of that site and its H. The O K edge is the absorption of X-rays by one O's 1s electron, in the dipole approximation, as the mean of three polarisations. The cell is made self-consistent, without spin, with a whole 1s electron or half of one taken from that O and from the cell, in the meta-GGA r²SCAN or LAK. With that density held, the empty levels are found at four special k-points. A line's energy is its level, plus the cost in total energy of the whole hole in the same functional, plus one constant for each method, which puts crystalline ZnO's highest peak at 537.6 eV, the median of seven published spectra, which span 1.1 eV. Lines are Gaussians, 1 eV wide at half height, and there are no vibrations or excitations of a second electron. Everything is for 528 to 548 eV. The edge is where the cross-section first reaches 0.25 Mb, the mean energy is weighted by it, and a peak is a maximum that stands out by 3% of the highest. An initial-state shift is the depth of r²SCAN's 1s level with no hole, less the mean in the perfect cell. For that, the levels of the half of the atoms that lie furthest from the defect are aligned with the perfect cell's. The O is the hydroxyl's, or at a vacancy the one within 4 Å whose level the vacancy changes most, up or down. It's compared with the O at the same site of the perfect film. A film's spectrum would be the mean over all its O. In, Ga and Zn count as bonded to O within 2.65, 2.35 and 2.5 Å, and to H within 2.45, 2.2 and 2.25, and H to O within 1.3.", "film's_making": "The film is modelled by 7 cubic, periodic and stoichiometric cells of 174 atoms, with no surface and no hydrogen of their own. A learned potential cooled each from a melt, at 10 K/ps from 1,900 to 700 K, at no pressure. 1 more of this film's cells was dropped for beginning to crystallise. r²SCAN relaxed the cells to zero pressure, though a cube keeps a shear stress of about 1 GPa, and aged them: it put a vacancy (neutral, and +2) or a proton at each O, or a hydride beside each metal atom, relaxed, undid that and relaxed again, and kept any form that was over 0.04 eV lower with no O–O or metal–metal bond. A wider search can still find lower ones. A sputtered or ALD film isn't made so, and its structure may differ.", "known_errors": "At three sites in r²SCAN with a whole hole, a 3×3×3 mesh in place of the four k-points changed the cross-section by 1% on average, and moved the edge and peaks by at most 0.1 eV, though a faint peak can come or go. No larger cell was tried, and no second code has repeated a spectrum.", "lab_check": "Six measured peaks of crystalline β-Ga₂O₃, In₂O₃ and Mg(OH)₂ were compared with our nearest ones. On the scale that we had fixed beforehand, from the highest peaks of ZnO and MgO, r²SCAN's with a whole hole were 1.0 eV off on average, or 30% of the peaks' spacing, which misses our bar of 15%. That matched different peaks of MgO, so after seeing the spectra we set the scale here on ZnO alone. On it the miss is 0.5 eV (15%) with a whole hole in either functional, which is no fresh test. Half a hole does as well on the oxides, but gives no separate first peak in the hydroxide. The heights weren't checked, and we found no measured spectrum of a film like these or of a defect.", "series": "O K edges: oxygen vacancies in amorphous In–Ga–Zn oxide (In:Ga:Zn = 4:1:1)", "cell": {"name": "cell 1, site 98", "atoms_with_no_defect": "In48 Ga12 Zn12 O102", "side_Å": 13.16, "film's_density_g/cm³": 6.37}, "charge": "0", "metals_about_the_vacant_site_in_the_perfect_film": "In3", "atoms_within_4_Å_of_the_defect_or_described_below,_by_their_numbers_in_this_cell,_xyz_in_Å": "the vacant site: 0.00 0.00 0.00; In 19: 1.40 0.13 0.47; In 0: -0.21 -0.49 -1.81; O 98: -2.20 0.23 -1.12; O 119: 1.01 -0.52 2.42; O 78: 1.81 2.15 0.14; In 23: -2.49 1.16 0.83; O 142: -0.42 -2.98 0.71; O 167: -1.44 2.87 0.39; O 93: 1.70 -0.37 -2.80; O 123: -3.02 -0.90 1.34; O 81: 3.38 -0.63 0.16; O 164: -1.62 1.55 2.72; In 20: -1.63 -2.24 2.19; O 116: -0.88 -2.39 -2.48; In 46: 0.50 3.71 0.01; In 4: -0.20 0.55 3.83; In 7: -3.55 -1.38 -0.76", "about_this_form": ["This form is a minimum in r²SCAN, but not in HSE06. Relaxing it in HSE06 in our DFT code led to another structure, with a move of 0.8 Å. All values here, HSE06's included, are at r²SCAN's structure.", "In r²SCAN this form's highest filled level lies 0.3 to 0.7 eV under the conduction edge. "], "O": "atom 98", "is": "the most changed O within 4 Å", "neighbours_(and_how_many_O_each_metal_has)": "In at 2.14 Å (5 O), In at 2.18 Å (5 O), In at 2.22 Å (4 O), In at 2.23 Å (5 O)", "from_the_defect_Å": 2.48, "in_the_perfect_film": "In at 2.12 Å (5 O), In at 2.15 Å (5 O), In at 2.17 Å (5 O), In at 2.20 Å (5 O)", "moved_from_there_Å": 0.24, "initial-state_shift_in_r²SCAN_eV": 0.39, "of_which_the_change_from_the_perfect_film_eV": 0.24, "absorption_in_the_perfect_film": {"cross-section_in_Mb_at_every_0.5_eV_from_528_eV": {"r²SCAN, whole hole": "0.00 0.00 0.00 0.00 0.00 0.01 0.05 0.14 0.35 0.64 0.95 1.14 1.01 0.77 0.61 0.58 0.53 0.49 0.49 0.52 0.61 0.74 0.80 0.84 0.84 0.73 0.55 0.45 0.41 0.40 0.39 0.40 0.40 0.36 0.31 0.30 0.31 0.33 0.34 0.33 0.30", "r²SCAN, half a hole": "0.00 0.00 0.00 0.00 0.01 0.04 0.10 0.21 0.38 0.62 0.90 1.11 1.09 0.91 0.84 0.72 0.58 0.53 0.53 0.61 0.72 0.78 0.88 1.04 1.06 0.88 0.70 0.60 0.56 0.51 0.50 0.50 0.47 0.40 0.37 0.37 0.39 0.40 0.38 0.34 0.34", "LAK, whole hole": "0.00 0.00 0.00 0.00 0.00 0.01 0.05 0.16 0.38 0.64 0.94 1.11 0.98 0.75 0.58 0.54 0.51 0.47 0.47 0.50 0.59 0.70 0.74 0.78 0.80 0.71 0.54 0.44 0.41 0.40 0.39 0.40 0.39 0.35 0.31 0.29 0.31 0.32 0.33 0.32 0.29"}, "peaks_in_eV_(and_Mb)": {"r²SCAN, whole hole": "533.5 (1.14), 539.8 (0.85), 547.0 (0.34)", "r²SCAN, half a hole": "533.7 (1.13), 539.8 (1.08)", "LAK, whole hole": "533.5 (1.11), 539.9 (0.80), 547.0 (0.33)"}, "edge_eV": {"r²SCAN, whole hole": 531.8, "r²SCAN, half a hole": 531.63, "LAK, whole hole": 531.74}, "mean_energy_eV": {"r²SCAN, whole hole": 538.52, "r²SCAN, half a hole": 538.69, "LAK, whole hole": 538.52}}, "absorption_with_the_defect": {"cross-section_in_Mb_at_every_0.5_eV_from_528_eV": {"r²SCAN, whole hole": "0.00 0.00 0.00 0.00 0.01 0.04 0.12 0.28 0.50 0.78 1.12 1.12 0.90 0.72 0.65 0.61 0.50 0.45 0.48 0.53 0.58 0.63 0.70 0.78 0.70 0.54 0.45 0.41 0.40 0.39 0.38 0.39 0.38 0.37 0.37 0.36 0.35 0.33 0.31 0.32 0.32", "r²SCAN, half a hole": "0.00 0.00 0.00 0.01 0.05 0.11 0.21 0.35 0.53 0.85 1.12 1.20 1.05 0.91 0.87 0.70 0.55 0.54 0.59 0.65 0.69 0.73 0.88 0.94 0.80 0.64 0.56 0.53 0.52 0.49 0.47 0.46 0.45 0.43 0.43 0.42 0.40 0.36 0.36 0.36 0.37", "LAK, whole hole": "0.00 0.00 0.00 0.00 0.01 0.05 0.14 0.31 0.51 0.79 1.09 1.08 0.88 0.71 0.62 0.57 0.47 0.43 0.46 0.50 0.54 0.59 0.65 0.73 0.67 0.54 0.44 0.40 0.39 0.38 0.37 0.38 0.38 0.37 0.36 0.36 0.35 0.33 0.31 0.31 0.31"}, "peaks_in_eV_(and_Mb)": {"r²SCAN, whole hole": "533.2 (1.17), 539.5 (0.78)", "r²SCAN, half a hole": "533.4 (1.20), 539.4 (0.95)", "LAK, whole hole": "533.2 (1.13), 539.6 (0.74)"}, "edge_eV": {"r²SCAN, whole hole": 531.42, "r²SCAN, half a hole": 531.14, "LAK, whole hole": 531.35}, "mean_energy_eV": {"r²SCAN, whole hole": 538.3, "r²SCAN, half a hole": 538.31, "LAK, whole hole": 538.27}}, "change_from_the_perfect_film_eV": {"edge": {"r²SCAN, whole hole": -0.39, "r²SCAN, half a hole": -0.49, "LAK, whole hole": -0.38}, "mean energy": {"r²SCAN, whole hole": -0.23, "r²SCAN, half a hole": -0.37, "LAK, whole hole": -0.24}}, "run_times": ["r²SCAN ground state, with core levels and field gradients, in VASP, 2 runs (173 to 174 atoms): 475 to 598 s each on 16 vCPUs (Intel Xeon).", "r²SCAN single point with a core hole, and its absorption at that density, in VASP, 2 runs (173 to 174 atoms): 2,903 to 3,316 s each on 16 vCPUs (Intel Xeon).", "r²SCAN single point with half a core hole, and its absorption at that density, in VASP, 2 runs (173 to 174 atoms): 2,004 to 2,140 s each on 16 vCPUs (AMD EPYC, Intel Xeon).", "LAK single point with a core hole, and its absorption at that density, in VASP, 2 runs (173 to 174 atoms): 2,072 to 2,458 s each on 16 vCPUs (Intel Xeon).", "LAK ground state, with core levels and field gradients, in VASP, 2 runs (173 to 174 atoms): 672 to 956 s each on 16 vCPUs (AMD EPYC)."]}